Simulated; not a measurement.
{"formula": "C10H6N4O4S2", "space_group": "P2_1/c", "property": "Bader charges", "method": {"name": "r²SCAN+rVV10, with Bader's analysis of the density", "program": "our DFT code", "known_error": "In our tests on over 100 crystals, our DFT code's and VASP's mean charges of an element differed by 0.01 e in the median, and by about 0.3 e at most, in perchlorates, where our DFT code's match a calculation with all the electrons."}, "notes": ["Sites are numbered by element in the order of the structure's list, and are given only where an element's atoms differ by 0.05 e or more.", "A Bader charge is not an oxidation state: in a salt it's usually smaller, and in an alloy it also counts how the atoms share the space.", "Our own script averages the atoms' charges, and gives any maximum of the density on a bond between two like atoms of a non-metal or metalloid to those atoms."], "caution": "The crystal's structure or ground state is in some doubt; see the notes after the results.", "structure": {"cell": {"a": 5.117, "b": 6.039, "c": 18.602, "beta": 105.33}, "sites": [["C", "4e", 0.04, 0.1553, 0.3602], ["C", "4e", 0.0476, 0.7372, 0.0794], ["C", "4e", 0.0748, 0.0372, 0.673], ["C", "4e", 0.2738, 0.1366, 0.6453], ["C", "4e", 0.3533, 0.0428, 0.5862], ["H", "4e", 0.0145, 0.1094, 0.7192], ["H", "4e", 0.1937, 0.2418, 0.3408], ["H", "4e", 0.5081, 0.12, 0.5645], ["O", "4e", 0.3075, 0.0712, 0.2261], ["O", "4e", 0.4126, 0.5847, 0.3432], ["N", "4e", 0.2405, 0.6426, 0.0533], ["N", "4e", 0.3977, 0.1606, 0.1783], ["S", "4e", 0.1155, 0.0235, 0.9627]], "relaxed_in": "r²SCAN+rVV10", "starting_structure": "a measured one from the Crystallography Open Database"}, "values": {"mean_charges_e": {"C": 0.27, "H": 0.13, "O": -0.51, "N": -0.47, "S": 0.19}, "charges_of_unlike_sites_e": {"C1": 0.01, "C2": 0.42, "C3": 0.03, "C4": 0.28, "C5": 0.62, "N1": -1.27, "N2": 0.33}, "mean_basin_volumes_Å3": {"C": 9.3, "H": 5.3, "O": 15.8, "N": 11.1, "S": 22.6}}, "ground_state": {"method": "r²SCAN+rVV10", "program": "our DFT code", "energy_above_hull_meV_per_atom": 475, "magnetic_order": "none"}, "notes_on_the_results": {"notes": ["The remaining notes are on the crystal's structure and ground state.", "Its volume ends 7% smaller than in the measured structure from which it began. The calculation leaves out thermal and zero-point expansion.", "In our tests on crystals of molecules, so narrow a gap in r²SCAN+rVV10 was typically 25 to 40% narrower than HSE06's, which may itself be too narrow."]}, "run_times": {"this_property": ["Our DFT code, r²SCAN+rVV10 single point with Bader charges (52 atoms, 72 k-points): 23 s on 16 vCPUs (AMD EPYC)."]}}